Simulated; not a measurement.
{"formula": "Ti2CoNi", "space_group": "Amm2", "property": "altermagnetism and spin splitting", "method": {"name": "r²SCAN", "program": "dft", "known_error": "Its classing of a given order agreed with a second analysis for all 137 antiferromagnets in our tests, so it is as sure as the calculated order and structure."}, "notes": ["The remaining notes are on the crystal's structure and ground state.", "r²SCAN puts the magnetic metals Cr, Fe and Co too low in energy beside many of their compounds, so one that has been made can seem unstable, most of all where that element is among its competing phases."], "caution": "The crystal's structure or ground state is in some doubt; see the notes after the results.", "structure": {"cell": {"a": 4.011, "b": 2.886, "c": 9.204}, "sites": [["Ti", "2a", 0, 0, 0], ["Ti", "2b", 0.5, 0, 0.2854], ["Co", "2a", 0, 0, 0.7314], ["Ni", "2b", 0.5, 0, 0.5568]], "relaxed_in": "r²SCAN", "starting_structure": "a guess, made by putting other elements into another crystal's structure, and relaxing or resizing it with learned potentials"}, "values": {"is_altermagnet": false, "largest_spin_moment_within_a_sphere_μB": 0.54}, "ground_state": {"method": "r²SCAN", "program": "dft", "energy_above_hull_meV_per_atom": 85, "magnetic_order": "antiferromagnetic"}, "notes_on_the_results": {"notes": ["In the calculated order, spins are parallel out to 2.89 Å, and opposed in all of the Co–Co pairs at 4.01 Å and in all at 4.82 Å. The real crystal's pattern can be another.", "It isn't an altermagnet, since a translation takes one spin's atoms to the other's, which makes the two spins' bands the same at every k-point. None of the orders that were searched is one.", "The remaining notes are on the crystal's structure and ground state.", "Another structure of this formula, one from the Materials Project in space group P4/mmm, lies 46 meV per atom below the crystal.", "DFT often gives a metal weak moments that the real one lacks, so this one's may not be real."]}}